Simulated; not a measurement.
{"formula": "SrAl2As2", "space_group": "R-3m", "property": "phonon spectrum", "method": {"name": "harmonic phonons by finite displacements in r²SCAN+rVV10", "program": "The DFT code for the forces and phonopy 4.13 for the interpolation, with our own scripts for the force constants and sums", "known_error": "In our tests of r²SCAN on insulators without moments, the highest optical frequency at Γ, without any longitudinal shift, was typically 1.3% from the measured one (91 crystals) and the entropy at 298 K 1.2% (62), with nine in ten within about 6 and 4%, but one soft polar mode was 30% too low."}, "notes": ["The force constants are from frozen waves at 8 distinct wavevectors, on a superlattice that is at least 16 Å across.", "The LO–TO splitting is from Born charges and ε∞ found by perturbation theory with r²SCAN.", "The sums over the modes are given whether or not the crystal survives to each temperature, and leave out anharmonicity and thermal expansion.", "An instability between the calculated wavevectors could be missed, as could a weak one to a uniform strain.", "The Debye temperature is that of a Debye spectrum with the same mean frequency, and can lie far from the usual one, which rests on the sound waves.", "The dispersion's lines are in the reciprocal axes of the conventional cell, and run from Γ up to the wave that doubles the primitive cell. A point with * is interpolated, which is least sure for the lowest branches, and can make a real mode imaginary. At ζ = 0 the longitudinal modes have their shift for that direction.", "Wavevectors q are in the reciprocal axes of the conventional cell."], "caution": "The crystal's structure or ground state is in some doubt; see the notes after the results.", "values": {"has_imaginary_modes": false, "highest_frequency_cm-1": 432, "optical_frequencies_at_gamma_cm-1": [91, 91, 117, 117, 150, 161, 270, 280, 280, 283, 283, 430], "frequencies_at_zone_boundary_cm-1": {"q = (0, 0, 3/2)": [48, 48, 72, 72, 94, 102, 122, 122, 195, 280, 280, 280, 284, 284, 432], "q = (0, 1/2, 1)": [69, 78, 104, 122, 130, 147, 147, 165, 195, 240, 262, 269, 301, 302, 420], "q = (1/2, 0, 1/2)": [91, 92, 106, 107, 118, 136, 144, 178, 195, 239, 263, 268, 299, 306, 419]}, "dispersion_cm-1": {"(ζ, 0, 0)": {"ζ = 0": [0, 0, 0, 91, 91, 117, 123, 150, 161, 270, 280, 280, 283, 322, 430], "ζ = 3/8*": [87, 87, 101, 104, 120, 136, 155, 169, 182, 233, 263, 269, 298, 309, 419], "ζ = 3/4": [56, 62, 88, 111, 124, 143, 147, 154, 155, 232, 269, 273, 301, 312, 422], "ζ = 9/8*": [53, 60, 80, 80, 98, 123, 123, 134, 178, 256, 277, 280, 289, 304, 428], "ζ = 3/2": [69, 78, 104, 122, 130, 147, 147, 165, 195, 240, 262, 269, 301, 302, 420]}, "(ζ, ζ, 0)": {"ζ = 0": [0, 0, 0, 91, 91, 117, 123, 150, 161, 270, 280, 280, 283, 322, 430], "ζ = 1/6*": [64, 92, 101, 114, 127, 134, 135, 160, 167, 230, 271, 275, 294, 305, 419], "ζ = 1/4": [80, 94, 100, 144, 146, 148, 151, 159, 177, 230, 271, 271, 287, 288, 416], "ζ = 1/3*": [92, 102, 105, 135, 144, 152, 162, 166, 185, 229, 267, 270, 280, 280, 415], "ζ = 1/2": [69, 78, 104, 122, 130, 147, 147, 165, 195, 240, 262, 269, 301, 302, 420]}, "(0, 0, ζ)": {"ζ = 0": [0, 0, 0, 91, 91, 117, 117, 150, 188, 280, 280, 280, 283, 283, 430], "ζ = 3/8*": [15, 15, 26, 89, 89, 118, 118, 145, 190, 280, 280, 280, 283, 283, 430], "ζ = 3/4*": [30, 30, 52, 83, 83, 120, 120, 133, 192, 280, 280, 280, 284, 284, 431], "ζ = 9/8*": [42, 42, 75, 76, 76, 117, 121, 121, 194, 280, 280, 280, 284, 284, 431], "ζ = 3/2": [48, 48, 72, 72, 94, 102, 122, 122, 195, 280, 280, 280, 284, 284, 432]}}, "density_of_states": {"bin_width_cm-1": 25, "percent_of_modes": [0, 1, 5, 11, 13, 15, 11, 4, 0, 6, 12, 11, 5, 0, 0, 0, 6, 1]}, "mean_frequency_cm-1": 194, "mean_frequency_by_element_cm-1": {"Sr": 119, "Al": 266, "As": 159}, "debye_temperature_of_the_mean_frequency_K": 371, "widest_gap_cm-1": 93, "branch_groups": [{"branches": 9, "range_cm-1": [0, 196], "kinetic_energy_percent": {"As": 52, "Sr": 33, "Al": 15}}, {"branches": 5, "range_cm-1": [227, 322], "kinetic_energy_percent": {"Al": 74, "As": 26}}, {"branches": 1, "range_cm-1": [415, 432], "kinetic_energy_percent": {"Al": 98}}], "zero_point_energy_meV_per_atom": 36.0, "vibrational_free_energy_meV_per_atom": {"50 K": 36, "100 K": 32, "200 K": 15, "298 K": -12, "600 K": -138, "1000 K": -363}, "vibrational_entropy_J_per_K_mol_atoms": {"50 K": 2.8, "100 K": 9.9, "200 K": 22.2, "298 K": 31.0, "600 K": 47.6, "1000 K": 60.2}, "isochoric_heat_capacity_J_per_K_mol_atoms": {"50 K": 6.3, "100 K": 14.2, "200 K": 20.8, "298 K": 22.9, "600 K": 24.4, "1000 K": 24.7}, "isochoric_specific_heat_at_298_K_J_per_g_K": 0.393, "mean_on_site_force_constant_N_per_m": {"Sr": 81, "Al": 127, "As": 132}, "rms_displacement_along_one_axis_at_298_K_Å": {"Sr": 0.093, "Al": 0.092, "As": 0.085}, "rms_displacement_along_one_axis_at_0_K_Å": {"Sr": 0.043, "Al": 0.054, "As": 0.041}, "rms_displacement_by_axis_at_298_K_Å": {"Sr": {"c": 0.101, "perpendicular to c": 0.089}, "Al": {"c": 0.087, "perpendicular to c": 0.095}, "As": {"c": 0.093, "perpendicular to c": 0.081}}}, "structure": {"cell": {"a": 4.035, "c": 26.136}, "sites": [["Sr", "3a", 0, 0, 0], ["Al", "6c", 0, 0, 0.4511], ["As", "6c", 0, 0, 0.2538]], "relaxed_in": "r²SCAN+rVV10", "starting_structure": "a calculated one from the Alexandria database"}, "ground_state": {"method": "r²SCAN+rVV10", "program": "dft", "energy_above_hull_meV_per_atom": 47, "magnetic_order": "none"}, "notes_on_the_results": {"notes": ["The optical frequencies at Γ are without the shift of the longitudinal modes, which takes none above the highest.", "The zone's boundary is listed only where a wave doubles the cell. The softest mode there has 45% of its kinetic energy on As, 41% on Sr and 14% on Al, and moves the atoms mostly perpendicular to c. Sr moves furthest.", "The remaining notes are on the crystal's structure and ground state.", "Another structure of this formula, one built by analogy with a form of SrGa₂As₂, in space group P2/m, lies 7 meV per atom below the crystal.", "In r²SCAN+rVV10, a gap as narrow as this crystal's is often half the real one, or less."]}, "run_times": {"this_property": ["r²SCAN+rVV10 single point (5 atoms, 512 k-points): 14 s on 4 vCPUs (Intel Xeon).", "r²SCAN+rVV10 single point, 40 runs: from 11 s (5 atoms, 512 k-points) to 83 s (20 atoms, 128 k-points) on 16 vCPUs (Intel Xeon), summing to 26 min.", "r²SCAN DFPT permittivity and Born charges with their ground state (5 atoms, 242 k-points, 1,323-point k-mesh for the density and further k-points of its own for the field's response): 54 s on 16 vCPUs (Intel Xeon).", "phonopy, phonon spectrum and thermal properties from given force constants (5 atoms): 2 s on 4 vCPUs (AMD EPYC).", "phonopy, phonon density of states from given force constants (5 atoms): 2 s on 4 vCPUs (AMD EPYC).", "phonopy, phonon dispersion from given force constants (5 atoms): 1 s on 4 vCPUs (AMD EPYC).", "Together these used 7.1 vCPU-hours."]}}